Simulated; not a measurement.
{"material": "bilayer ZrNBr", "family": "bilayers of layered halides, oxides and other crystals", "design": {"layer": "ZrNBr"}, "joint": "bilayer ZrNBr", "method": "Two layers in vacuum, at 0 K, with their atoms and lattice relaxed in r²SCAN+rVV10 (PAW, 500 eV, and 700 eV for the lattice). They are also pressed up to 1.2 Å closer and relaxed again, and the lower minimum is kept. Stiffnesses are those between the layers' centres of mass, with each plane of atoms free to move as a whole, and that for shear is the mean of two directions. The parted layers keep the joint's lattice. Where a crystal has two unlike gaps that alternate, only one is calculated. Band gaps are found on a k-mesh, where any spin–orbit shift is r²SCAN's, and any shift to HSE06 is interpolated from a mesh that may be coarser. Energies and forces have no spin–orbit coupling or dipole correction. No other stacking, magnetic order or charge-density wave is sought.", "check_against_measurements": {"summary": "The gap was compared with those of 43 bulk crystals (Crystallography Open Database), 36 of them with halogens outermost. On the 40 that gave a value it was 0.02 Å too wide on average, and 0.11 Å off in a change between two of them, against 1.0 Å for predicting none. Only three had gaps under 2 Å, which came out about 0.16 Å too narrow, and without them the error is 0.09 Å against 0.46. All but one had at most 8 atoms in a layer's cell, as only half of the list does. The comparison leaves out hydroxides, which are unchecked, and five layers with pnictogens outermost that had been compared earlier, one of which was 1.1 Å wider than its bulk crystal. The stiffnesses were compared with 13 crystals' each, nearly all from a bulk crystal's elastic constants or vibrations, which needn't be a bilayer's. A change in the shear stiffness was off by a factor of 2.3, against 2.7 for predicting none, and one in the normal stiffness by a factor of 2.6, which is no better than predicting none. Without that same pnictogen the factors are 1.5 and 1.9. The work of separation is unchecked.", "properties": {"gap between the layers": {"bar": "met", "least_change_taken_as_resolved": "0.35 Å"}}, "failed": {"normal stiffness": "an error in a change of 0.96 in the logarithm, against a bar of 0.25 and 0.88 for predicting no change"}}, "start": "The layers began as they lie in a library's structure of the crystal, in space group 166, which a learned potential had relaxed. Their gap began at 3.60 Å. Once relaxed, they were pressed 1.2 Å closer and relaxed again, which led to the same energy, within 0.002 J/m².", "spins": "The calculation has no spin polarisation, since parallel spins didn't lower the energy of one layer, as it began, by over 5 meV a cell.", "k_mesh": [17, 17], "values": {"normal_stiffness_GPa_per_nm": 50.0, "breathing_mode_per_cm": 22.9, "breathing_mode_share_of_rigid_motion": 1.0, "shear_stiffness_GPa_per_nm": 10.0, "shear_modes_per_cm": [10.3, 10.3], "gap_between_outermost_nuclei_angstrom": 3.237, "nearest_atoms": "Br–Br", "nearest_distance_angstrom": 3.86, "work_of_separation_J_per_m2": 0.259, "rigid_pull_angstrom_and_J_per_m2": [[-0.355, 0.0501], [-0.175, 0.01], [0.005, 0.0], [0.185, 0.0076], [0.365, 0.0244], [0.545, 0.0452], [0.725, 0.0669], [0.905, 0.0878], [1.085, 0.107]], "one_layer_as_it_lies_in_the_joint": {"method": "HSE06 plus r²SCAN's spin–orbit shift", "band_gap_eV": 2.6}, "bilayer": {"method": "HSE06 plus r²SCAN's spin–orbit shift", "band_gap_eV": 2.48}}, "structure_before_relaxing": {"lattice_angstrom": [[3.6541, 0.0, 0.0], [-1.8271, 3.1646, 0.0], [0.0, 0.0, 32.4]], "symbols": ["Zr", "N", "Br", "Zr", "N", "Br", "Zr", "N", "Br", "Zr", "N", "Br"], "positions_angstrom": [[0.0, 0.0, 12.423], [0.0, 0.0, 10.26], [1.827, 1.055, 14.402], [0.0, 2.11, 9.826], [0.0, 2.11, 11.989], [1.827, 1.055, 7.847], [1.827, 1.055, 22.574], [1.827, 1.055, 20.411], [0.0, 2.11, 24.553], [0.0, 0.0, 19.977], [0.0, 0.0, 22.14], [0.0, 2.11, 17.998]], "layer": [0, 0, 0, 0, 0, 0, 1, 1, 1, 1, 1, 1]}, "structure": {"lattice_angstrom": [[3.6404, 0.0, 0.0], [-1.8202, 3.1526, 0.0], [0.0, 0.0, 32.4]], "symbols": ["Zr", "N", "Br", "Zr", "N", "Br", "Zr", "N", "Br", "Zr", "N", "Br"], "positions_angstrom": [[0.0, 0.0, 12.602], [0.0, 0.0, 10.439], [1.82, 1.051, 14.579], [0.0, 2.102, 10.002], [0.0, 2.102, 12.165], [1.82, 1.051, 8.024], [1.82, 1.051, 22.393], [1.82, 1.051, 20.23], [0.0, 2.102, 24.371], [0.0, 0.0, 19.793], [0.0, 0.0, 21.956], [0.0, 2.102, 17.816]], "layer": [0, 0, 0, 0, 0, 0, 1, 1, 1, 1, 1, 1]}, "run_times": ["r²SCAN+rVV10 single points (6 atoms): 11 s on 4 vCPUs (AMD EPYC).", "r²SCAN+rVV10 single points (6 atoms): 18 s on 16 vCPUs (AMD EPYC).", "r²SCAN+rVV10 relaxation of the lattice in the DFT code, 2 runs (12 atoms): 44 to 71 s each on 16 vCPUs (AMD EPYC).", "r²SCAN+rVV10 relaxation (12 atoms): 7 s on 16 vCPUs (AMD EPYC).", "r²SCAN+rVV10 relaxation, 2 runs (6 atoms): 14 s each on 4 vCPUs (AMD EPYC).", "r²SCAN+rVV10 single points, 7 runs (12 atoms): 25 to 526 s each on 16 vCPUs (AMD EPYC, Intel Xeon).", "r²SCAN+rVV10 band edges, 4 runs (6 to 12 atoms): 3 to 17 s each on 16 vCPUs (AMD EPYC, Intel Xeon).", "r²SCAN spin–orbit band edges, 2 runs (6 to 12 atoms): 22 to 44 s each on 16 vCPUs (AMD EPYC).", "HSE06 band edges, 2 runs (6 to 12 atoms): 12 to 21 s each on 16 vCPUs (AMD EPYC)."]}